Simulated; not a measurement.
{"formula": "Au2Sb", "space_group": "C2/m", "property": "orbital make-up of the electronic states", "method": {"name": "r²SCAN, with Löwdin's projections of the states", "program": "our DFT code", "known_error": "In our tests on 61 crystals, our DFT code and VASP agreed within 0.05 eV on a centre and 1 point on a share nine times in ten, but another choice of orbitals often changes a share by 10 to 60% of itself, and typically moves a centre by 0.1 eV, or by 0.3 for an early metal's d and 0.7 for a metal's p."}, "notes": ["Our DFT code projects the states on free atoms' orbitals, made orthogonal by Löwdin's method, and our own script averages over energy, so counts and shares are approximate.", "A shell's centre is the mean energy of the middle 80% of its filled states, over all its element's atoms, and its marks are the means around their 10% and 90% points. Its count includes its share of the bonds, so a formally empty shell has one too.", "Energies are from the Fermi level, and states are counted down to −12 eV, or −17 for Sb 5s and Sb 5p. A shell may have gaps between its marks, so its centre is a mean and needn't be a level. Weight in a distant band can pull a mark far out, and the centre too.", "Densities of states are of both spins, and are converged to about 5%, except beside narrow peaks and in dips. Those at the Fermi level are averaged over about 0.1 eV, so beside a steep edge they take in its tail.", "The rest of the states lies in shells that aren't named, such as most elements' outer s, or in no orbital, as between the atoms. Most metals' empty p shells aren't projected on, so their neighbours' counts and shares take in part of that weight.", "These states are calculated without spin–orbit coupling, which would split Au 5d and Sb 5p."], "structure": {"cell": {"a": 11.692, "b": 3.853, "c": 6.251, "beta": 111.03}, "sites": [["Au", "4i", 0.0832, 0, 0.3527], ["Au", "4i", 0.3958, 0, 0.2802], ["Sb", "4i", 0.3047, 0, 0.814]], "relaxed_in": "r²SCAN", "starting_structure": "a calculated one from the Alexandria database"}, "values": {"filled_shells": {"Au 5d": {"electrons_per_atom": 9.7, "centre_eV": -4.58, "lower_mark_eV": -6.2, "upper_mark_eV": -3.0}, "Sb 5s": {"electrons_per_atom": 1.9, "centre_eV": -9.34, "lower_mark_eV": -11.3, "upper_mark_eV": -2.5}, "Sb 5p": {"electrons_per_atom": 3.4, "centre_eV": -3.61, "lower_mark_eV": -6.7, "upper_mark_eV": -0.5}}, "states_at_the_fermi_level_per_eV_per_atom": 0.36, "mean_states_per_eV_per_atom_in_ranges_from_the_fermi_level": {"−1.5 to 0 eV": 0.41, "−0.3 to 0 eV": 0.37, "0 to 0.3 eV": 0.34, "0 to 1.5 eV": 0.33}, "shares_at_the_fermi_level_percent": {"Sb 5p": 54, "Au 5d": 19, "Sb 5s": 4, "the rest": 23}, "states_at_the_fermi_level_per_eV_per_atom_of_its_element": {"Au 5d": 0.1, "Sb 5s": 0.047, "Sb 5p": 0.59}}, "ground_state": {"method": "r²SCAN", "program": "our DFT code", "energy_above_hull_meV_per_atom": 49, "magnetic_order": "none"}, "notes_on_the_results": {"notes": ["Within 1.5 eV of the Fermi level the density of states, per eV and atom and averaged over about 0.1 eV, is highest (0.47) at −1.40 eV. Within 1.5 eV of the Fermi level it is lowest (0.30) at +1.35 eV.", "The remaining notes are on the crystal's structure and ground state.", "Another structure of this formula, one from Alexandria in space group Pnma, lies 9 meV per atom below the crystal."]}, "run_times": {"this_property": ["Our DFT code, r²SCAN single point with density of states (6 atoms, 600 k-points, 3,564-point k-mesh for the density of states): 36 s on 16 vCPUs (AMD EPYC)."]}}